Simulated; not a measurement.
{"formula": "CaBi2O4", "space_group": "R3m", "property": "refractive index and optical absorption", "method": {"name": "r²SCAN by independent particles, moved to HSE06's gap, without excitons, local fields, phonons or spin–orbit coupling", "program": "dft", "known_error": "In our tests on 54 crystals with direct gaps over 1.2 eV, it missed the refractive index measured below the gap by 3% on average, while Abbe numbers were about a quarter too high, and absorption near the edge was often only half the measured."}, "notes": ["If p, d or f levels of Bi form a band edge, spin–orbit coupling mixes them, which can brighten a weak or forbidden transition, though not one that parity forbids, and can shrink the spread between polarisations.", "The onsets share the error of HSE06's gap. In our tests on 56 compounds of Tl, Pb or Bi, HSE06 without spin–orbit coupling missed the measured gap by 0.5 eV on average, and was usually too wide.", "The remaining notes are on the crystal's structure and ground state.", "The gap in r²SCAN is typically 20 to 30% too narrow, by our tests.", "With spin–orbit coupling a gap in r²SCAN is usually too narrow, so it needn't be nearer the real one than the gap without."], "caution": "Some of these results are doubtful; see the notes after them.", "values": {"refractive_index_at_long_wavelengths": 2.32, "electronic_permittivity": 5.36, "refractive_index_at_589_nm": 2.46, "refractive_index_at_589_nm_by_polarisation": {"across c": 2.45, "along c": 2.46}, "birefringence_at_long_wavelengths": 0.014, "birefringence_at_589_nm": 0.01, "abbe_number": null, "onset_of_direct_absorption_at_1_per_μm_eV": 2.94, "onset_above_band_gap_eV": 0.62, "onset_of_direct_absorption_at_10_per_μm_eV": 3.63, "direct_absorption_at_589_nm_per_μm": 0, "efficiency_of_an_ideal_solar_cell_0.5_μm_thick_by_direct_absorption_percent": 4.1}, "structure": {"cell": {"a": 7.008, "c": 17.048}, "sites": [["Ca", "3a", 0, 0, 0], ["Ca", "3a", 0, 0, 0.3758], ["Bi", "3a", 0, 0, 0.6188], ["Bi", "9b", 0.1683, 0.8317, 0.8306], ["O", "3a", 0, 0, 0.2381], ["O", "3a", 0, 0, 0.7474], ["O", "9b", 0.1536, 0.8464, 0.0891], ["O", "9b", 0.1787, 0.8213, 0.5831]], "relaxed_in": "r²SCAN", "starting_structure": "a calculated one from the Materials Project"}, "ground_state": {"method": "r²SCAN", "program": "dft", "energy_above_hull_meV_per_atom": 148, "magnetic_order": "none"}, "notes_on_the_results": {"notes": ["Every transition is moved up by 0.55 eV, which makes the least direct gap 2.92 eV, as in HSE06. The band gap in HSE06 is 2.32 eV, and without phonons nothing is absorbed between the two.", "The transition across r²SCAN's least direct gap, at Γ, is weak: its Kane energy 2|p|²/m is 0.24 eV, as a mean over polarisations (0.00 across c and 0.73 along c). The first transition at that point whose mean Kane energy is 1 eV or more lies 1.73 eV higher.", "Some polarisation reaches 1 per μm at 2.92 eV, and at 3.02 eV all of them do, a spread of 0.10 eV. By axis, it is first reached at 3.02 eV across c and 2.92 eV along c.", "Up to 10 eV, the mean ε₂, smoothed by 0.1 eV, has peaks of 5.4 at 4.1 eV, 7.9 at 5.6 eV and 7.0 at 6.5 eV.", "The mean index rises by 0.1338 from 656 to 486 nm, for an Abbe number of 10.9, which doesn't count, since with phonons the crystal would absorb some of that light across its indirect gap.", "Sunlight (AM1.5G) offers 8.7 mA/cm² above the band gap of 2.32 eV, of which a film 500 nm thick on a mirror, with no reflection at its front, absorbs 2.2 by direct transitions. With only the radiative loss of a perfect absorber with that gap, a film's efficiency would be 4.1%. With so indirect a gap a real film also absorbs with a phonon's help, as silicon does, and could be far more efficient.", "Spin–orbit coupling, which is left out, narrows the least direct gap by 0.36 eV, and may move the onsets by as much. A solar cell's efficiency could be far from this one.", "The remaining notes are on the crystal's structure and ground state.", "The crystal lies 148 meV per atom above another structure of this formula, one from the Materials Project in space group C2/c."]}, "run_times": {"this_property": ["HSE06 single point with band energies (14 atoms, 50 k-points, bands at 3 k-points): 26 s on 16 vCPUs (AMD EPYC).", "r²SCAN single point with independent-particle optics (14 atoms, 4×4×4 k-mesh, 123 bands, k·p interpolation between the k-points): 36 s on 4 vCPUs (AMD EPYC).", "r²SCAN single point with independent-particle optics (14 atoms, 4×4×4 k-mesh, 1 k-point for the optics, 32 empty bands): 17 s on 4 vCPUs (AMD EPYC).", "Together these used 10 vCPU-minutes."]}}